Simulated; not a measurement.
{"formula": "ScMg2Au3", "space_group": "P-3m1", "property": "Mössbauer parameters", "of": {"nucleus": "197Au"}, "method": {"name": "r²SCAN", "program": "dft", "known_error": "Those of linear gold(I) were 11 to 38% too small, and those of square-planar gold(III) up to 1.9 mm/s off, most of all where the measured one is near zero."}, "notes": ["Spin–orbit coupling is left out, which can move the gradients at and beside Au. In our tests it moved some heavy elements' by next to nothing, and Bi's in Bi₂Se₃ by over half.", "The line was fitted to shifts from −1.47 to +2.45 mm/s, so one outside that range may be further off."], "caution": "Some of these results are doubtful; see the notes after them.", "structure": {"cell": {"a": 4.687, "c": 11.436}, "sites": [["Sc", "2d", "1/3", "2/3", 0.1652], ["Mg", "1a", 0, 0, 0], ["Mg", "1b", 0, 0, 0.5], ["Mg", "2d", "1/3", "2/3", 0.6622], ["Au", "2c", 0, 0, 0.2504], ["Au", "2d", "1/3", "2/3", 0.4146], ["Au", "2d", "1/3", "2/3", 0.9129]], "relaxed_in": "r²SCAN", "starting_structure": "a calculated one from the Alexandria database"}, "values": {"sites": {"Au1": {"isomer_shift_mm_per_s": null, "quadrupole_splitting_mm_per_s": 0.05, "Vzz_1e21_V_per_m2": 0.43, "asymmetry": 0, "Vzz_axis": "along c (towards a neighbouring Mg)"}, "Au2": {"isomer_shift_mm_per_s": null, "quadrupole_splitting_mm_per_s": 0.47, "Vzz_1e21_V_per_m2": 4.47, "asymmetry": 0, "Vzz_axis": "along c (along its bonds to Mg and Sc)"}, "Au3": {"isomer_shift_mm_per_s": null, "quadrupole_splitting_mm_per_s": -0.06}}}, "ground_state": {"method": "r²SCAN", "program": "dft", "energy_above_hull_meV_per_atom": 8, "magnetic_order": "none"}, "notes_on_the_results": {"notes": ["The parameters are for atoms at rest. Velocities are for the γ ray of 77.3 keV. The splitting has the sign of eQVzz, for the ground level's tabulated quadrupole moment Q of +547 mb (Stone, IAEA, INDC(NDS)-0833, 2021). A site's number counts its element's sites in the structure's order.", "At Au1 the isomer shift comes out as +4.93 mm/s.", "At Au1, a coarser mesh of k-points changes the quadrupole splitting by 0.01 mm/s.", "At Au2 the isomer shift comes out as +4.58 mm/s.", "At Au2, a coarser mesh of k-points changes the quadrupole splitting by 0.03 mm/s.", "At Au3 the isomer shift comes out as +5.53 mm/s.", "At Au3, a coarser mesh of k-points changes the quadrupole splitting by 0.04 mm/s.", "So its gradient, in 10²¹ V/m², isn't given as a value: Vzz = −0.53 along c (along its bonds to Mg and Sc) and η = 0.", "By Löwdin's projections in the DFT code, Au1's d orbitals hold 9.73 electrons, and dxy + dx²−y² − (dxz + dyz)/2 − dz² is −0.02, with z along the axis of Vzz; Au2's d orbitals hold 9.80 electrons, and dxy + dx²−y² − (dxz + dyz)/2 − dz² is +0.03, with z along the axis of Vzz; Au3's d orbitals hold 9.70 electrons, and dxy + dx²−y² − (dxz + dyz)/2 − dz² is 0.00, with z along the axis of Vzz. These counts move charge from anions to cations, so they compare only between sites with like neighbours, and to about 0.03 electron. A positive imbalance makes Vzz more positive, but uneven p orbitals, which aren't counted, often outweigh it.", "The isomer shift is against a source in Pt, from the density at the nucleus by a straight line that is fitted to the measured shifts of 12 sites. It misses those by nearly a fifth of their range, so the shift isn't given as a value."]}, "run_times": {"this_property": ["r²SCAN single point with electric field gradients (12 atoms, 1,125 k-points): 90 s on 4 vCPUs (Intel Xeon).", "r²SCAN single point with electric field gradients on a coarser k-mesh as a check (12 atoms, 540 k-points): 23 s on 4 vCPUs (Intel Xeon).", "r²SCAN single point (12 atoms, 540 k-points): 38 s on 4 vCPUs (AMD EPYC).", "Together these used 10 vCPU-minutes."]}}